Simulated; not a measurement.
{"material": "amorphous Hf₅₁Al₃₄Ti₁₅ oxide", "nominal_atomic_percent": {"Al": 12.01, "Hf": 18.02, "O": 64.66, "Ti": 5.3}, "how_its_cells_were_made": "The learned potential PET-MAD-S 1.6 cooled 6 melts of about 100 atoms (starting temperature 4200 to 4400 K) at 93 to 96 K/ps, with its pressure corrected to DFT's, to 45% of their starting temperature, and then to 300 K in a few ps. VASP, in r²SCAN+rVV10 without spin, then relaxed each glass's atoms and volume at 0 K. Springs kept the hot anions from pairing. So fast a quench leaves more disorder than a real glass has, and the composition may really crystallise or unmix.", "cells": 6, "density": {"method": "The volume that VASP's r²SCAN+rVV10 gave after the learned potential's quench.", "known_error": "It was 4% from the measured density (root mean square) in 45 oxide glasses and dense films.", "g_per_cm3": 7.01}, "thermal_conductivity": {"method": "Calculated by the harmonic theory of Allen and Feldman, in r²SCAN+rVV10 without spin, by our plane-wave PAW DFT code. That relaxed each cell's atoms again at its volume, to 0.003 eV/Å, and found its force constants by perturbation theory, at 500 eV and Γ. They were interpolated to 4×4×4 wavevectors, with the long-ranged forces of the Born charges. A mode's diffusivity sums its couplings to the others by the heat flux, and we gave that sum's delta function a Gaussian's standard deviation of 1.3 meV, which is four spacings of the lower half of the modes. The modes have Bose–Einstein statistics, and the structure is frozen at every temperature. Anharmonicity, the long free paths of sound waves, any electrons' heat and a film's interfaces are left out.", "known_error": "It usually reads low, and it failed its check on films. For about 55 bulk oxide glasses at room temperature, it gave a median 0.8 of the measured value, and 0.65 to 1.1 for eight in ten. About a quarter of those were measured as diffusivities, which we multiplied by our own heat capacities. For 19 oxide and nitride films the median was 0.8 too, but that range was 0.5 to 1.6, and it predicted the changes between one laboratory's films no better than assuming none. In–Zn and In–Ga–Zn oxides read 0.45 to 0.75, and no oxide of Hf or Zr could be checked. Other temperatures are nearly unchecked, and the cold values can be much lower still, as Si₃N₄'s was at 100 K.", "numerical_tests": "In tests on three to fourteen oxide cells each, other k-points, a higher cutoff or HSE06 moved the value at 300 K by under 2%. Twice the atoms moved Al₂O₃'s by 2%, and SiO₂'s by −1 ± 8%. VASP's force constants, with our own sum, agreed within 3% in two cells.", "cautions": ["Some of these results are doubtful; see the notes after them."], "at_300_k_w_per_m_k": 0.932, "its_standard_error_over_the_cells": 0.02, "by_cell_at_300_k_w_per_m_k": {"1": 0.914, "2": 0.869, "3": 0.954, "4": 0.965, "5": 0.915, "6": 0.973}, "thermal_diffusivity_at_300_k_mm2_per_s": 0.359, "by_temperature_w_per_m_k": {"100 K": 0.397, "150 K": 0.584, "200 K": 0.735, "250 K": 0.848, "300 K": 0.932, "400 K": 1.04, "500 K": 1.1, "600 K": 1.14}, "notes_on_the_results": {"cautions": ["In cells 2 and 3, some interpolated modes away from Γ are imaginary, and are left out."]}}, "minimum_thermal_conductivity": {"method": "Cahill and Pohl's formula, for comparison, with the speeds of sound from Voigt's averages of VASP's r²SCAN+rVV10 elastic constants. For those a learned potential proposed how the ions follow a strain.", "known_error": "For about 75 oxides and nitrides, the value at 300 K was a median 1.0 times the measured one, and 0.7 to 1.6 for eight in ten. Such cells' Young's moduli average about a fifth under the measured ones, so the speeds are probably a tenth low.", "longitudinal_and_transverse_speeds_km_per_s": [5.45, 2.85], "at_300_k_w_per_m_k": 1.1, "at_high_temperature_w_per_m_k": 1.2}, "thermodynamics": {"method": "Our harmonic sums over the same r²SCAN+rVV10 modes of our DFT code, at constant volume.", "known_error": "They weren't checked against measurements. They leave out anharmonicity, expansion, the glass transition and the configurational entropy.", "heat_capacity_j_per_g_k": {"100 K": 0.136, "150 K": 0.215, "200 K": 0.28, "250 K": 0.331, "300 K": 0.37, "400 K": 0.421, "500 K": 0.45, "600 K": 0.468}, "vibrational_entropy_at_300_k_j_per_k_and_mole_of_atoms": 17.5, "zero_point_energy_mev_per_atom": 76.1}, "vibrations": {"method": "Our sums over the same harmonic r²SCAN+rVV10 modes and Allen–Feldman diffusivities of our DFT code, with the cells pooled. A participation ratio is 1 where all atoms share a mode's energy equally.", "known_error": "They weren't checked against measurements. In four cells of various glasses, VASP's wavenumbers agreed within about 5 cm⁻¹ (root mean square). So small a cell describes the lowest band poorly, and overstates a localised mode's participation ratio.", "columns": ["per cent of the modes", "their mean diffusivity in mm²/s", "per cent of the conductivity at 300 K", "their mean participation ratio at Γ", "per cent of the infrared intensity at Γ, by the Born charges of every cell"], "by_wavenumber_per_cm": {"0 to 50": [1.2, 1.062, 4.9, 0.15, 0.1], "50 to 100": [5.9, 0.518, 11.8, 0.18, 0.7], "100 to 150": [8.0, 0.375, 11.4, 0.22, 1.4], "150 to 200": [7.1, 0.329, 8.6, 0.31, 2.9], "200 to 250": [7.2, 0.328, 8.4, 0.39, 5.0], "250 to 300": [7.3, 0.345, 8.5, 0.41, 7.7], "300 to 350": [7.5, 0.363, 8.7, 0.44, 7.9], "350 to 400": [7.0, 0.352, 7.4, 0.41, 9.4], "400 to 450": [7.0, 0.342, 6.7, 0.4, 9.7], "450 to 500": [6.9, 0.335, 6.0, 0.39, 11.3], "500 to 550": [6.5, 0.31, 4.8, 0.36, 10.6], "550 to 600": [5.8, 0.297, 3.7, 0.34, 8.5], "600 to 650": [5.0, 0.294, 2.9, 0.31, 7.4], "650 to 700": [4.3, 0.302, 2.2, 0.31, 4.7], "700 to 750": [3.9, 0.285, 1.7, 0.28, 3.9], "750 to 800": [3.5, 0.261, 1.3, 0.22, 3.2], "800 to 850": [2.9, 0.212, 0.8, 0.17, 2.2], "850 to 900": [2.0, 0.185, 0.4, 0.11, 2.0], "900 to 950": [0.7, 0.144, 0.1, 0.07, 0.9], "950 to 1000": [0.2, 0.044, 0.0, 0.03, 0.3]}}, "dielectric_response": {"method": "Perturbation theory in r²SCAN+rVV10 by our DFT code, on a shifted 2×2×2 mesh, with the ions' part from the harmonic modes at Γ. One soft mode can dominate that part in a cell, so these are medians over every cell.", "known_error": "These weren't themselves checked against measurements. In 356 oxide cells both constants were a median 2% above those of a method in VASP, whose static constant erred by about 25% against measured oxides. That one was 1.6 to 1.8 times too high for five of nine films with much La or Zr, and only 0.4 to 0.6 of the four highest measured constants, those of Nb₂O₅, SrTa₂O₆, LaLuO₃ and a bismuth borate.", "electronic_dielectric_constant": 4.11, "static_dielectric_constant": 18.3, "mean_born_charges_e": {"Al": 3.08, "Hf": 4.89, "O": -2.3, "Ti": 4.56}}, "run_times": ["r²SCAN+rVV10 relaxation, perturbation theory with a field and Allen–Feldman sums in our DFT code, 6 runs (99 to 102 atoms): 595 to 671 s each on 16 vCPUs (AMD EPYC)."]}